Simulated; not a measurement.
{"formula": "ZnGa2O4", "space_group": "Fd-3m", "property": "a first look at the phonon spectrum and its stability", "method": {"name": "harmonic phonons in a learned potential, starting from the crystal as relaxed in r²SCAN", "program": "the learned potential PET-MAD", "settings": {"potential": "PET-MAD"}, "run_in": "PET-MAD", "by_quantity": ["standard entropy: PET-MAD, harmonic, on a structure that the potential relaxed and DFT didn't, at 298 K", "heat capacity: PET-MAD, harmonic, at constant volume, on a structure that the potential relaxed and DFT didn't, at 298 K", "highest phonon at Γ without LO–TO splitting: PET-MAD, harmonic, on a structure that the potential relaxed and DFT didn't"], "in_general": "The potential, and not DFT, relaxes the crystal. Force constants come from moving each atom in a supercell. A potential has no electric fields or spins, so the LO–TO splitting is missing. In PET-MAD, 14 of 217 non-magnetic crystals known at room temperature have imaginary modes, and nine in ten of the stable ones' entropies lie within 8% of measured ones (CRC Handbook; Robie and Hemingway, 1995). The potential gives the forces, and no DFT is run. Our own scripts relax the crystal, and find the force constants and frequencies at the calculated wavevectors. phonopy interpolates, and the scripts sum over its modes."}, "notes": ["Harmonic phonons in the learned potential PET-MAD, which learned r²SCAN, from moving each atom in a supercell at least 11 Å across. The potential itself relaxed the crystal, to 10.32 Å³ per atom, and every value here is for that structure, which DFT didn't relax. The potential has no electric fields, so a polar insulator's LO–TO splitting is missing, and the top of its spectrum may be too low.", "Dispersion: every mode's frequency in cm⁻¹ along three lines from Γ, in the reciprocal axes of the conventional cell, up to the wave that doubles the primitive cell. A point with * is interpolated."], "structure": {"origin_choice": 2, "cell": {"a": 8.328}, "sites": [["Zn", "8a", 0.125, 0.125, 0.125], ["Ga", "16d", 0.5, 0.5, 0.5], ["O", "32e", 0.2616, 0.2616, 0.2616]], "relaxed_in": "r²SCAN", "starting_structure": "a calculated one from the Materials Project"}, "values": {"has_no_imaginary_phonon_by_a_learned_potential": true, "lowest_optical_phonon_at_Γ_(negative_if_imaginary)_by_a_learned_potential_in_cm⁻¹": 129, "highest_phonon_at_Γ_without_the_LO_shift_by_a_learned_potential_in_cm⁻¹": 698, "lowest_phonon_among_the_waves_that_double_the_cell_(negative_if_imaginary)_by_a_learned_potential_in_cm⁻¹": 88, "most_imaginary_phonon_(negative_or_0_if_there_is_none)_by_a_learned_potential_in_cm⁻¹": 0, "top_of_the_phonon_spectrum_by_a_learned_potential_in_cm⁻¹": 701, "mean_phonon_frequency_by_a_learned_potential_in_cm⁻¹": 366, "ratio_of_the_lowest_phonon_gap's_upper_edge_to_its_lower_(1_if_there_is_no_gap)_by_a_learned_potential": 1.05, "zero-point_energy_by_a_learned_potential_in_meV_per_atom": 68.1, "vibrational_entropy_at_298_K_by_a_learned_potential_in_J/(K·mol_of_atoms)": 17.7, "harmonic_heat_capacity_at_298_K_by_a_learned_potential_in_J/(K·mol_of_atoms)": 18.9}, "notes_on_the_results": {"notes": ["Stability: no mode is imaginary at the wavevectors that were calculated, and the interpolation finds none between them, though it can miss a weak instability to a uniform strain.", "At Γ the optical modes are at 129 (×3), 167 (×3), 177 (×3), 214 (×2), 324 (×3), 327 (×3), 359 (×2), 391 (×3), 402, 417 (×3), 455 (×3), 544 (×2), 552 (×3), 598 (×3), 682 and 698 cm⁻¹. The whole spectrum's top is 701 cm⁻¹.", "On the zone's boundary, where a wave doubles the cell, the lowest mode at each point is 88 cm⁻¹ at L and 116 cm⁻¹ at X. The softest has 60% of its kinetic energy on Ga, 21% on Zn and 19% on O, and moves the atoms mostly across the wavevector. Ga moves furthest.", "Branches, with each element's share of their kinetic energy: 40 from 0 to 646 cm⁻¹ (55% O, 30% Ga, 15% Zn); 2 from 679 to 701 cm⁻¹ (97% O). The gap between them is 33 cm⁻¹ wide, and the frequency of its upper edge is 1.05 times that of its lower edge.", "The mean frequency is 366 cm⁻¹. By element it is 187 for Zn, 238 for Ga and 475 for O. At 298 K the root-mean-square displacement along one axis is 0.073 Å for Zn, 0.064 Å for Ga and 0.069 Å for O.", "The zero-point energy is 68.1 meV per atom, and the vibrational free energy, with it, is 45 meV per atom at 298 K, −36 at 600 K and −199 at 1000 K. At 298 K the entropy is 17.7 and the heat capacity at constant volume 18.9 J/(K·mol of atoms), which is 76% of 3R. These leave out anharmonicity, thermal expansion and any part of the electrons or spins.", "Along (ζ, 0, 0), ζ = 0: 0 (×3), 129 (×3), 167 (×3), 177 (×3), 214 (×2), 324 (×3), 327 (×3), 359 (×2), 391 (×3), 402, 417 (×3), 455 (×3), 544 (×2), 552 (×3), 598 (×3), 682, 698; ζ = 1/2*: 78 (×2), 126, 128 (×2), 149, 158, 172 (×2), 181, 192 (×2), 204, 236, 305 (×2), 319, 327, 347, 349 (×2), 368, 399 (×2), 399, 408 (×2), 450, 476, 482 (×2), 486, 529, 546, 547 (×2), 584, 596 (×2), 614, 682, 698; ζ = 1: 116 (×2), 122 (×2), 167 (×2), 168 (×2), 179 (×2), 218 (×2), 241 (×2), 260 (×2), 322 (×2), 335 (×2), 379 (×2), 391 (×2), 405 (×2), 471 (×2), 495 (×2), 530 (×2), 543 (×2), 552 (×2), 566 (×2), 628 (×2), 682 (×2).", "Along (ζ, ζ, 0), ζ = 0: as above; ζ = 1/2*: 72, 114, 126, 135, 138, 156, 161, 165, 177, 186, 197, 209, 220, 247, 284, 292, 304, 335, 348, 353, 360, 369, 385, 392, 401, 414, 444, 453, 474, 478, 509, 519, 535, 538, 545, 556, 579, 589, 620, 631, 679, 696; ζ = 1: 116 (×2), 122 (×2), 167 (×2), 168 (×2), 179 (×2), 218 (×2), 241 (×2), 260 (×2), 322 (×2), 335 (×2), 379 (×2), 391 (×2), 405 (×2), 471 (×2), 495 (×2), 530 (×2), 543 (×2), 552 (×2), 566 (×2), 628 (×2), 682 (×2).", "Along (ζ, ζ, ζ), ζ = 0: as above; ζ = 1/4*: 52 (×2), 127, 128, 132 (×2), 167 (×2), 170, 179 (×2), 191, 225 (×2), 311, 314 (×2), 331 (×2), 338, 373 (×2), 380, 391 (×2), 408, 429 (×2), 460, 468 (×2), 502, 535 (×2), 552 (×2), 578, 593 (×2), 623, 681, 701; ζ = 1/2: 88 (×2), 120 (×2), 126, 158, 164 (×2), 191, 196 (×2), 232 (×2), 233, 270, 297 (×2), 332 (×2), 359, 366, 385 (×2), 393, 403 (×2), 439 (×2), 494 (×2), 497, 509 (×2), 552, 559 (×2), 580 (×2), 627, 646, 682, 690."]}, "run_times": {"this_calculation": ["The learned potential PET-MAD, relaxation, and finite-displacement phonons in a supercell (112 atoms, 84 displacements): 39 s on 4 vCPUs (AMD EPYC).", "phonopy, phonon spectrum and thermal properties from given force constants (14 atoms): 1 s on 4 vCPUs (AMD EPYC).", "phonopy, phonon dispersion from given force constants (14 atoms): 1 s on 4 vCPUs (AMD EPYC).", "Together these used 2.7 vCPU-minutes."]}}